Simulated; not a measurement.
{"formula": "V2Cr4Ge3C3", "space_group": "C2/c", "property": "orbital make-up of the electronic states", "method": {"name": "r²SCAN, with Löwdin's projections of the states", "program": "our DFT code", "known_error": "In our tests on 61 crystals, our DFT code and VASP agreed within 0.05 eV on a centre and 1 point on a share nine times in ten, but another choice of orbitals often changes a share by 10 to 60% of itself, and typically moves a centre by 0.1 eV, or by 0.3 for an early metal's d and 0.7 for a metal's p."}, "notes": ["Our DFT code projects the states on free atoms' orbitals, made orthogonal by Löwdin's method, and our own script averages over energy, so counts and shares are approximate.", "A shell's centre is the mean energy of the middle 80% of its filled states, over all its element's atoms, and its marks are the means around their 10% and 90% points. Its count includes its share of the bonds, so a formally empty shell has one too.", "Energies are from the Fermi level, and states are counted down to −17 eV. A shell may have gaps between its marks, so its centre is a mean and needn't be a level. Weight in a distant band can pull a mark far out, and the centre too.", "Densities of states are of both spins, and are converged to about 5%, except beside narrow peaks and in dips. Those at the Fermi level are averaged over about 0.1 eV, so beside a steep edge they take in its tail.", "The rest of the states lies in shells that aren't named, such as most elements' outer s, or in no orbital, as between the atoms. Most metals' empty p shells aren't projected on, so their neighbours' counts and shares take in part of that weight.", "The remaining notes are on the crystal's structure and ground state.", "r²SCAN puts the magnetic metals Cr, Fe and Co too low in energy beside many of their compounds, so one that has been made can seem unstable, most of all where that element is among its competing phases.", "r²SCAN can give a metal moments that are too large, or that the real one lacks, and can choose the wrong order."], "caution": "The crystal's structure or ground state is in some doubt; see the notes after the results.", "values": {"filled_shells": {"V 3d": {"electrons_per_atom": 3.9, "centre_eV": -2.85, "lower_mark_eV": -7.0, "upper_mark_eV": -0.3}, "Cr 3d": {"electrons_per_atom": 5.1, "centre_eV": -2.76, "lower_mark_eV": -6.7, "upper_mark_eV": -0.5}, "Ge 4s": {"electrons_per_atom": 1.4, "centre_eV": -9.17, "lower_mark_eV": -11.8, "upper_mark_eV": -4.6}, "Ge 4p": {"electrons_per_atom": 2.8, "centre_eV": -3.99, "lower_mark_eV": null, "upper_mark_eV": -1.4}, "C 2p": {"electrons_per_atom": 3.3, "centre_eV": -4.82, "lower_mark_eV": -6.4, "upper_mark_eV": -3.0}}, "states_at_the_fermi_level_per_eV_per_atom": 0.74, "mean_states_per_eV_per_atom_in_ranges_from_the_fermi_level": {"−1.5 to 0 eV": 0.59, "−0.3 to 0 eV": 0.71, "0 to 0.3 eV": 0.63, "0 to 1.5 eV": 0.8}, "shares_at_the_fermi_level_percent": {"Cr 3d": 57, "V 3d": 32, "Ge 4p": 5, "C 2p": 3, "Ge 4s": 1, "the rest": 2}, "states_at_the_fermi_level_per_eV_per_atom_of_its_element": {"V 3d": 1.44, "Cr 3d": 1.27, "Ge 4s": 0.024, "Ge 4p": 0.16, "C 2p": 0.075}}, "structure": {"cell": {"a": 8.931, "b": 5.167, "c": 12.318, "beta": 104.05}, "sites": [["V", "8f", 0.0527, 0.0837, 0.9081], ["Cr", "8f", 0.1123, 0.4167, 0.0873], ["Cr", "8f", 0.2207, 0.4163, 0.4129], ["Ge", "4e", 0, 0.5715, 0.25], ["Ge", "8f", 0.1727, 0.0893, 0.25], ["C", "4c", 0.25, 0.25, 0], ["C", "8f", 0.0826, 0.2476, 0.5]], "relaxed_in": "r²SCAN", "starting_structure": "a calculated one from the Open Quantum Materials Database"}, "ground_state": {"method": "r²SCAN", "program": "our DFT code", "energy_above_hull_meV_per_atom": 29, "magnetic_order": "antiferromagnetic", "kind_of_order_is_decided_in_this_method": false}, "notes_on_the_results": {"notes": ["Part of Ge 4p lies far down, among the s bands, which pull its lower mark down to −8.8 eV, so that isn't given as a value.", "Within 1.5 eV of the Fermi level the density of states, per eV and atom and averaged over about 0.1 eV, is highest (0.98) at +1.30 eV. Within 1.5 eV of the Fermi level it is lowest (0.41) at −0.55 eV.", "The remaining notes are on the crystal's structure and ground state.", "The magnetic order is undecided, since the lowest states are too close to rank with confidence.", "Against the structure on which the magnetic orders were first compared, the lowest one's relaxation strains the crystal by up to 3.1% and shifts atoms by up to 0.05 Å."]}, "run_times": {"this_property": ["Our DFT code, r²SCAN single point with density of states (24 atoms, 8×8×8 k-mesh, 15×15×15 k-mesh for the density of states, spin-polarised): 20 min on 16 vCPUs (AMD EPYC)."]}}